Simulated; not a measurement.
{"formula": "C20H24N2O10", "space_group": "P-1", "property": "effective masses", "method": {"name": "r²SCAN+rVV10 without spin–orbit coupling or phonons, as the bare bands' conductivity masses, averaged over each edge's carriers at 300 K", "program": "The DFT code and BoltzTraP2 26.3.1", "known_error": "We have no test on crystals of molecules, whose masses depend strongly on the functional, and whose real carriers often hop as small polarons."}, "notes": ["A carrier's mass is the harmonic mean over directions.", "The distance to the next band is the least at one k-point, among the states within 0.1 eV of the edge.", "Values are capped at 50 mₑ. A heavier mass is only rough, and the interpolation's noise can make it far too light.", "Coordinates of k are in the reciprocal axes of the conventional cell.", "The remaining notes are on the crystal's structure and ground state.", "In a crystal of molecules, the gap in r²SCAN+rVV10 was typically 35 to 45% narrower than by G₀W₀ in our tests."], "caution": "The crystal's structure or ground state is in some doubt; see the notes after the results.", "values": {"electron_mass_mₑ": 2.3, "electron_masses_by_direction_mₑ": {"at 20° from [110]": 1.1, "at 2° from [1−10]": 2.7, "normal to the ab plane": "over 50"}, "electron_density_of_states_mass_mₑ": 3.5, "effective_density_of_conduction_states_at_300_K_per_cm3": 1.6e+20, "conduction_bottom_at": "zone-boundary point k = (0.5, 0, −0.5)", "distance_to_the_next_conduction_band_eV": 0.98, "hole_mass_mₑ": 2.3, "hole_masses_by_direction_mₑ": {"along a": 0.83, "along b": 12, "normal to the ab plane": "over 50"}, "hole_density_of_states_mass_mₑ": 4.7, "effective_density_of_valence_states_at_300_K_per_cm3": 2.6e+20, "valence_top_at": "Γ", "distance_to_the_next_valence_band_eV": 0.41}, "structure": {"cell": {"a": 5.902, "b": 8.121, "c": 9.7, "alpha": 91.96, "beta": 95.1, "gamma": 89.95}, "sites": [["C", "2i", 0.0251, 0.2836, 0.1135], ["C", "2i", 0.0737, 0.8088, 0.1481], ["C", "2i", 0.065, 0.2792, 0.9714], ["C", "2i", 0.1756, 0.3754, 0.2053], ["C", "2i", 0.1643, 0.7957, 0.8183], ["C", "2i", 0.2502, 0.3662, 0.9314], ["C", "2i", 0.2835, 0.0766, 0.4682], ["C", "2i", 0.3615, 0.457, 0.1636], ["C", "2i", 0.4032, 0.455, 0.024], ["C", "2i", 0.4163, 0.1041, 0.6071], ["H", "2i", 0.1421, 0.3844, 0.313], ["H", "2i", 0.1991, 0.5505, 0.5959], ["H", "2i", 0.1722, 0.9693, 0.4674], ["H", "2i", 0.1819, 0.1849, 0.4429], ["H", "2i", 0.2569, 0.9204, -0.0062], ["H", "2i", 0.2681, 0.3633, 0.8213], ["H", "2i", 0.3461, 0.0123, 0.2632], ["H", "2i", 0.3406, 0.5393, 0.4728], ["H", "2i", 0.2993, 0.1229, 0.6868], ["H", "2i", 0.4719, 0.5234, 0.2415], ["H", "2i", 0.4699, 0.7899, 0.3913], ["H", "2i", 0.4524, 0.8609, 0.6566], ["O", "2i", 0.0445, 0.7753, 0.2683], ["O", "2i", 0.1931, 0.7562, 0.6959], ["O", "2i", 0.2162, 0.921, 0.1199], ["O", "2i", 0.2776, 0.4713, 0.5396], ["O", "2i", 0.2938, 0.9059, 0.8835], ["N", "2i", 0.4392, 0.0416, 0.3584]], "relaxed_in": "r²SCAN+rVV10", "starting_structure": "a measured one from the Crystallography Open Database"}, "ground_state": {"method": "r²SCAN+rVV10", "program": "dft", "energy_above_hull_meV_per_atom": 153, "magnetic_order": "none"}, "notes_on_the_results": {"notes": ["Electrons, whose edge lies at the zone-boundary point k = (0.5, 0, −0.5): 1.05 mₑ at 20° from [110], 2.67 at 2° from [1−10] and 460 normal to the ab plane, with a harmonic mean of 2.26. Their density-of-states mass, with all bands and valleys, is 3.50 mₑ. At the edge's own wavevector, the next band lies 1.20 eV higher. Among the states within 0.1 eV of the edge, that vertical distance falls to about 0.98 eV.", "Holes, whose edge lies at Γ: 0.83 mₑ along a, 12.0 along b and 2100 normal to the ab plane, with a harmonic mean of 2.34. Their density-of-states mass, with all bands and valleys, is 4.72 mₑ. At the edge's own wavevector, the next band lies 0.56 eV lower. Among the states within 0.1 eV of the edge, that vertical distance falls to about 0.41 eV.", "The remaining notes are on the crystal's structure and ground state.", "The crystal's relaxation moved far from the starting structure.", "Its volume ends 7% smaller than in the measured structure from which it began. The calculation leaves out thermal and zero-point expansion."]}, "run_times": {"this_property": ["r²SCAN+rVV10 single point with band energies, 6 runs (56 atoms, 24 k-points): from 7 s (bands at 1 k-point) to 37 s (bands at 320 k-points) on 16 vCPUs (AMD EPYC), summing to 2.4 min.", "BoltzTraP2, band interpolation and Boltzmann transport (56 atoms, 2 bands, 591 irreducible k-points): 5 s on 4 vCPUs (AMD EPYC).", "Together these used 39 vCPU-minutes."]}}